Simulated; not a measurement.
{"formula": "TlAg2GaSe4", "space_group": "I-4", "property": "band gap", "method": {"name": "HSE06, without phonons or spin–orbit coupling, but for the values that name the coupling", "program": "dft", "known_error": "In our tests on 80 compounds of Cu or Ag, HSE06 missed the measured gap by 0.35 eV on average, and was usually too narrow."}, "notes": ["The change that spin–orbit coupling makes to the gap is from HSE06 made self-consistent with it.", "The remaining notes are on the crystal's structure and ground state.", "The ground state's two gaps alone don't show whether spin–orbit coupling has inverted the bands."], "values": {"band_gap_eV": 0.65, "gap_type": "direct", "valence_top_at": "Γ", "conduction_bottom_at": "Γ", "least_direct_gap_eV": 0.65, "band_gap_with_spin_orbit_eV": 0.58, "least_direct_gap_with_spin_orbit_eV": 0.58}, "structure": {"cell": {"a": 6.055, "c": 11.589}, "sites": [["Tl", "2a", 0, 0, 0], ["Ag", "2b", 0, 0, 0.5], ["Ag", "2c", 0, 0.5, 0.25], ["Ga", "2d", 0, 0.5, 0.75], ["Se", "8g", 0.2299, 0.2615, 0.634]], "relaxed_in": "r²SCAN+rVV10", "starting_structure": "a calculated one, made by putting other elements into a structure from the Materials Project or the Crystallography Open Database and relaxing it with the learned potential PET-OMat"}, "ground_state": {"method": "r²SCAN+rVV10", "program": "dft", "energy_above_hull_meV_per_atom": 27, "band_gap_eV": 0.1, "band_gap_with_spin_orbit_eV": 0.06, "magnetic_order": "none"}, "run_times": {"this_property": ["HSE06 single point with band energies, 2 runs (8 atoms, 75 k-points, bands at 3 k-points): 21 to 25 s each on 16 vCPUs.", "HSE06 single point (8 atoms, 75 k-points): 13 s on 16 vCPUs (AMD EPYC).", "HSE06+SOC single point (8 atoms, 75 k-points): 2.0 min on 16 vCPUs (AMD EPYC).", "HSE06+SOC single point with band energies (8 atoms, 75 k-points, bands at 3 k-points): 3.5 min on 32 vCPUs (Intel Xeon).", "Together these used 2.7 vCPU-hours."]}}